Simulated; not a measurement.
{"material": "amorphous Sb₃₁Ge₁₇Te₅₂", "family": "selector and phase-change alloys", "design": {"base": "Te", "second": "Ge", "second_percent": 17, "third": "Sb", "third_percent": 31, "fourth": null, "fourth_percent": 0}, "nominal_atomic_percent": {"Ge": 17.0, "Sb": 31.0, "Te": 52.0}, "method": "A learned potential (a NEP) cooled 6 melts of about 100 atoms (starting temperature 1200 K) at 0.7 to 2.1 K/ps, under 0.3 GPa, and another, PET-MAD, annealed them. r²SCAN+rVV10 then relaxed each glass's atoms and volume at 0 K. The melts were cooled under a load, which was chosen to bring six trial glasses near their measured densities. So fast a quench leaves more disorder than a real glass has, and the composition may really crystallise or unmix. The cells were relaxed in r²SCAN+rVV10 at one k-point, without spin, first by VASP and then more tightly by our DFT code, which moved a cell's atoms by up to 0.34 Å. The density, the neighbours, the spectrum and HSE06's levels are our DFT code's, of the cells as it left them. The moduli, the formation energy and any dielectric constant are VASP's, of the cells as VASP had left them. A cell counts as relaxed if no force is over 0.15 eV/Å. A learned potential proposes how the ions follow a strain or a field, and directions in which it slides are pinned. That can leave one cell's modulus a fifth too high. The moduli are Voigt's averages, an upper bound. Neighbours are counted within 0.4 Å of the sum of their covalent radii but not across four-membered rings, and their means are over the atoms. The mean bond length averages each kind of bond's median. The formation energy is from the elements' crystals and molecules, whose runs had their own cutoff and k-meshes, with no correction. The electrons' responses are plain r²SCAN's. The spectrum is our DFT code's, of independent electrons on a 2×2×2 mesh, with the empty bands raised by HSE06's shift. Tauc's line is fitted where α is 100,000 to 400,000 per cm. The index is at 1550 nm, from that spectrum alone. The index leaves out the defects' absorption, below the Tauc gap or under 0.25 eV in r²SCAN. A nearly gapless cell's index can be a fifth from the others'. The gap between a cell's HSE06 levels is left out where its gap at Γ in r²SCAN+rVV10 is under 0.25 eV, as such a cell may have a lower state with spin. In plain r²SCAN the mean gap of the cells whose HSE06 gaps are given is 0.47 eV at Γ, but 0.30 eV on the spectrum's mesh, so a gap at Γ can overstate a cell's band gap.", "check_against_measurements": {"summary": "Against measurements on chalcogenide films and glasses, this method's mean error, and its root-mean-square error in a change, were: density 3% low and 4% (32 cases, and 1 with no value); Young's modulus 14% low and 20% (32 cases); index 7% high and 11% (18 cases); dielectric constant κ 4% high and 24% (8 cases, and 2 with no value); Tauc gap 22% low and 29% (27 cases). Over amorphous materials of all sorts, they were 1% high and 2% for 50 bond lengths, and 1% high and 13% for 53 coordination numbers. Between like materials the Tauc gap did no better than predicting no change. There were too few cases to judge dielectric constant κ. No formation energy or thermal conductivity was compared. The check didn't have our DFT code's relaxation, spectra and levels, so the errors with those are untested.", "properties": {"density": {"bar": "met", "least_change_taken_as_resolved": "10%"}, "Young's modulus": {"bar": "missed, with an error in a change of 20%, against a bar of 13% and 44% for predicting no change", "least_change_taken_as_resolved": "22%"}, "refractive index": {"bar": "missed, with an error in a change of 11%, against a bar of 3.5% and 22% for predicting no change", "least_change_taken_as_resolved": "13%"}, "mean bond length": {"bar": "missed, with an error in a change of 2.7% among films, against a bar of 2% and 22% for predicting no change", "least_change_taken_as_resolved": "4%"}, "mean coordination number": {"bar": "missed, with an error in a change of 13% (15% among films), against a bar of 10% and 69% for predicting no change", "least_change_taken_as_resolved": "17%"}}, "failed": {"Tauc gap, between like materials": "an error in a change of 29%, against a bar of 9% and 24% for predicting no change"}}, "caution": "Some of these results are doubtful; see the notes after them.", "density_g_per_cm3": {"mean": 5.788, "standard_error": 0.044, "cells": 5}, "youngs_modulus_gpa": null, "refractive_index": {"mean": 5.043, "standard_error": 0.088, "cells": 5}, "tauc_gap_ev": {"mean": 0.574, "standard_error": 0.025, "cells": 5}, "mean_coordination": {"mean": 2.813, "standard_error": 0.04, "cells": 5}, "mean_bond_length_angstrom": {"mean": 2.829, "standard_error": 0.009, "cells": 5}, "formation_energy_ev_per_atom": {"mean": 0.031, "standard_error": 0.005, "cells": 5}, "reuss_lower_bound_on_youngs_modulus_gpa": null, "neighbours": {"Ge": {"Ge": {"number": 0.376, "median_distance_angstrom": 2.577}, "Sb": {"number": 0.365, "median_distance_angstrom": 2.714}, "Te": {"number": 2.659, "median_distance_angstrom": 2.73}}, "Sb": {"Ge": {"number": 0.199, "median_distance_angstrom": 2.714}, "Sb": {"number": 0.654, "median_distance_angstrom": 2.925}, "Te": {"number": 2.429, "median_distance_angstrom": 2.896}}, "Te": {"Ge": {"number": 0.866, "median_distance_angstrom": 2.73}, "Sb": {"number": 1.452, "median_distance_angstrom": 2.896}, "Te": {"number": 0.023, "median_distance_angstrom": 2.769}}}, "spectrum": {"note": "Near and below the gap it includes the defect states that so fast a quench leaves. There one cell's transition can dominate, and so coarse a mesh can exaggerate it.", "photon_energy_ev": [0.1, 0.6, 1.1, 1.6, 2.1, 2.6, 3.1, 3.6], "epsilon_2": [0.0, 3.571, 10.555, 17.54, 22.437, 22.226, 19.647, 16.247]}, "each_cells_hse06_gap_between_levels_at_gamma_ev": [0.733, 0.799, null, 0.721, 0.378], "hse06_shift_of_the_spectrum_ev": 0.236, "each_cells_refractive_index": [5.289, 5.2, 5.026, 4.862, 4.845], "notes_on_the_results": {"why_null": "Values of youngs_modulus_gpa and reuss_lower_bound_on_youngs_modulus_gpa that aren't known to be sound are left out.", "remarks": ["2 of the 6 melts showed Bragg peaks at first, and ended amorphous only when cooled again, faster.", "1 of the 6 melts ended with crystallites or stacked layers, and is left out.", "Cell 1 gave no response to a field. The electrons didn't reach self-consistency.", "Cell 2 gave no response to a field. As VASP had left it, its electrons didn't converge along every axis, and its response is left out.", "Cell 4 gave no response to a field. As VASP had left it, its gap in r²SCAN is under 0.25 eV, which is too narrow for a finite field.", "HSE06's highest filled and lowest empty levels at Γ may be a defect's.", "HSE06's shift is how much further apart it puts the six levels on each side of the gap, on average, than r²SCAN does.", "Tauc's line is fitted to the cells' mean r²SCAN spectrum of independent electrons, raised by HSE06's shift, where α is 100,000 to 400,000 cm⁻¹.", "The cells that have a spectrum have a mean density of 5.788 g/cm³.", "These cells' mean spectrum absorbs at the index's wavelength (α is about 40,000 cm⁻¹), so that figure is the real part."]}, "run_times": ["melt and quench on a learned NEP in LAMMPS, and an anneal on PET-MAD-S 1.6, 6 runs (98 to 102 atoms): 1,087 to 1,625 s each on 4 vCPUs (AMD EPYC).", "r²SCAN+rVV10 relaxation in our DFT code, 5 runs (98 to 102 atoms): 76 to 201 s each on 8 vCPUs (AMD EPYC, Intel Xeon).", "r²SCAN optical spectrum and HSE06 levels in our DFT code, 5 runs (98 to 102 atoms): 113 to 176 s each on 16 vCPUs (AMD EPYC, Intel Xeon)."]}